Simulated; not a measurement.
{"what": "The passage of one Cr atom through graphene with a trivacancy.", "series": ["Metals through graphene with a trivacancy (the metal changes)", "Cr through openings in graphene (the opening changes)"], "method": "Plane-wave PAW DFT in our DFT code, with a smooth cutoff about 480 eV, Gaussian smearing of 0.05 eV, a dipole correction and a search for lower electronic states at each minimum and top. Structures, and every value that names no other method, are from r²SCAN+rVV10 on a shifted 2×2 k-mesh, at its own lattice constant. The values of HSE06+rVV10, rev-vdW-DF2, RPBE are single points at those structures, and not their own minima or saddles. HSE06's rVV10 has our DFT code's own fitted damping. RPBE has no dispersion. Each value under energies includes the change that r²SCAN+rVV10 gave on a shifted 4×4 k-mesh. The periodic cell is neutral, with one guest, and the sheet free-standing, with no substrate, metal film or field. Energies are static, with no zero-point or thermal terms, and with collinear spin and no spin–orbit coupling.", "search": "The learned potential PET-MAD-S 1.6 proposed the structures: it dropped the atom on up to ten spots of each face (or of one, where they're alike) and put it at 16 random places in the sheet, all within 2.9 Å of the defect's middle. The minima and tops given here were then relaxed in r²SCAN+rVV10, with every atom free and the cell fixed, the tops by a climbing elastic band. The atom was also dropped into the widest channel in r²SCAN+rVV10 itself. The path is the lowest over all those hops, which may be joined through copies by symmetry. Hops that looked far lower than the highest weren't climbed. No path was tried on which the atom stays behind in place of one of the sheet's, so a lower route may exist.", "lab_check": "The barriers are unchecked, as we found no measured one for a metal's passage through a known opening. Against related measurements, mostly on supported sheets or bulk crystals, r²SCAN+rVV10 missed two of our marks. Taking a top under the free atom's energy plus 0.3 eV as passable, it gave 4 of 5 reported outcomes (3 of them inferred with DFT's help), but not the only one that was blocked, Au at bilayer silica. For K on graphene it gave a binding 46% (0.46 eV) stronger, and a height just over 7% lower, than those on graphite, against marks of 25% and 7%. It met our marks on 6 bond lengths in graphene's holes (1.2% off on average; 4 are EXAFS fits of N-doped carbon powders) and on adatoms' sites and magnetism (5 of 6 right, but not Co's site).", "known_errors": "The search can miss a lower path or minimum. A second one, with other random starts and twice the effort, moved 5 of 58 random cases' barriers by over 0.1 eV: one down by 0.4 eV (53%), and four up by 8 to 14%. Another learned potential led DFT to a barrier over 0.1 eV lower in 2 of 27 (by 4 to 5%), and to such a deeper minimum in 1 of 28 (by 7% of its binding). Cells about twice as large moved 10 barriers by 0.05 eV on average (1.5% of their mean, but 45% of the smallest), and their binding energies by up to 7%, though the cases that depend most on the k-mesh weren't among them. In 4 cases VASP, on the same structures, differed by up to 0.02 eV in the barrier (at most 8%) and up to 0.13 eV in the binding energy (29% of that one).", "definitions": "A minimum counts if the guest has pulled none of the sheet's atoms from its place and lies within 3.7 Å of the defect's axis, or else only where no other was found. A landing is the lowest such one that an atom dropped from that side relaxed into, which can lie within the sheet, or at which the proposed paths stopped at over 0.5 Å from the middle on that side, if the way from there has the same top. A barrier is the path's top over that landing, so it leaves out the energy to get away again afterwards. The binding energy is the free atom's and the empty sheet's, less that of the deepest minimum that counts, which needn't lie on the path. A height is over the sheet's middle plane, as that lies about the atom. The solid metal is antiferromagnetic bcc Cr.", "empty_sheet": {"cell": "C69", "unstrained_lattice_constant_A": 2.455, "faces_are_alike": true, "widest_straight_channel_radius_to_the_nuclei_A": 1.91, "buckling_A": 0.0, "cell_moment_muB": {"r²SCAN+rVV10": 1.0, "HSE06+rVV10": 1.0, "rev-vdW-DF2": 1.0, "RPBE": 1.0}, "about_the_moments": "On the finer k-mesh r²SCAN+rVV10 gives the cell 0.5 μB, so these moments, and the splitting of any levels, come partly from the coarser one.", "work_function_of_the_upper_face_eV": 4.8, "about": "This is the lowest form that was found from starts near the plain cut. One whose atoms have hopped to other sites could be lower.", "largest_move_as_the_opening_relaxed_A": 0.47}, "free_atom_moment_muB": {"r²SCAN+rVV10": 6.0, "HSE06+rVV10": 6.0, "rev-vdW-DF2": 6.0, "RPBE": 6.0}, "outcome": "From above the atom relaxes as far as it does from below, so no barrier was found on the way in. What holds it back is the depth of its minimum. In r²SCAN+rVV10 the opening holds the atom 5.4 eV more tightly than the perfect sheet does, so getting away costs more than passing.", "energies": {"barrier_from_above_eV": {"r²SCAN+rVV10": 0.0}, "binding_energy_eV": {"r²SCAN+rVV10": 5.8, "HSE06+rVV10": 5.36, "rev-vdW-DF2": 6.01, "RPBE": 5.04}, "deepest_minimum_over_the_solid_metal_eV": {"r²SCAN+rVV10": -2.05}, "deepest_minimum_over_an_adatom_on_the_perfect_sheet_eV": {"r²SCAN+rVV10": -5.39, "HSE06+rVV10": -5.11, "rev-vdW-DF2": -5.6, "RPBE": -5.09}}, "agreement": {"binding_energy": "The 4 functionals span 0.97 eV (17% of r²SCAN+rVV10's value), and agree on the sign."}, "landing_from_above": {"height_A": -0.0, "nearest_neighbours_A": {"C": [1.95, 1.96, 2.03, 2.16]}, "guest_hirshfeld_moment_muB": 2.78, "guest_bader_charge_e": 1.27, "sheet_bonds_opened": ["C–C from 1.81 to 2.41 Å", "C–C from 1.84 to 2.41 Å"], "largest_move_of_a_sheet_atom_A": 0.42, "cell_moment_muB": {"r²SCAN+rVV10": 2.0, "HSE06+rVV10": 2.0, "rev-vdW-DF2": 2.0, "RPBE": 2.0}, "work_function_of_the_upper_face_eV": 4.45}, "structures": {"about": "Cartesian positions in Å, from r²SCAN+rVV10, of the guest and of 24 of the sheet's atoms about its way.", "cell": [[14.728, 0.0, 0.0], [-7.364, 12.755, 0.0], [0.0, 0.0, 14.0]], "empty": ["C -1.23 2.19 0.00", "C 0.00 1.60 0.00", "C -1.24 3.63 0.00", "C 2.44 -4.03 0.00", "C 1.39 -1.63 0.00", "C 2.46 -2.60 0.00", "C 2.37 -0.11 0.00", "C 3.69 -0.62 0.00", "C 1.23 2.19 0.00", "C 2.40 1.37 0.00", "C 0.00 4.33 0.00", "C 1.24 3.63 0.00", "C 3.74 -2.02 0.00", "C 3.64 2.16 0.00", "C -3.69 -0.61 0.00", "C -2.44 -4.03 0.00", "C -3.74 -2.02 0.00", "C -2.46 -2.60 0.00", "C -2.38 -0.10 0.00", "C -3.65 2.17 0.00", "C -2.40 1.37 0.00", "C 0.00 -3.87 0.00", "C -1.38 -1.64 0.00", "C 0.00 -2.23 0.00"], "landing_from_above": ["Cr -0.01 -0.49 0.00", "C -1.20 2.27 -0.01", "C 0.00 1.54 0.00", "C -1.22 3.69 0.00", "C 2.46 -4.11 -0.01", "C 1.26 -1.99 -0.02", "C 2.46 -2.68 -0.02", "C 2.41 0.13 0.01", "C 3.64 -0.56 0.00", "C 1.20 2.26 0.00", "C 2.43 1.53 0.01", "C 0.00 4.40 0.00", "C 1.22 3.68 0.01", "C 3.69 -1.98 -0.01", "C 3.67 2.25 0.01", "C -3.63 -0.56 -0.01", "C -2.46 -4.11 0.02", "C -3.69 -1.98 0.01", "C -2.46 -2.68 0.02", "C -2.41 0.13 -0.01", "C -3.67 2.25 -0.01", "C -2.43 1.53 -0.01", "C 0.00 -4.10 0.00", "C -1.26 -1.99 0.02", "C 0.00 -2.65 0.00"]}, "run_times": ["relaxation with r²SCAN+rVV10 in our DFT code (2 atoms): 4 s on 8 vCPUs (AMD EPYC).", "starting structures, relaxed by the learned potential PET-MAD-S 1.6 (69 atoms): 50 s on 4 vCPUs (AMD EPYC).", "r²SCAN+rVV10 relaxations in our DFT code, with searches for lower electronic states, 23 runs (69 to 70 atoms): 84 to 645 s each on 16 vCPUs (AMD EPYC, Intel Xeon).", "a search for resting places and paths, by the learned potential PET-MAD-S 1.6 (70 atoms): 172 s on 8 vCPUs (AMD EPYC).", "single points in our DFT code, with searches for lower electronic states, by r²SCAN+rVV10, rev-vdW-DF2, RPBE, 3 runs (1 to 70 atoms): 35 to 533 s each on 16 vCPUs (AMD EPYC).", "HSE06+rVV10 single point in our DFT code, started from r²SCAN+rVV10's, with searches for lower electronic states, 3 runs (1 to 70 atoms): 17 to 35 s each on one H200.", "r²SCAN+rVV10 relaxation of the solid metal in our DFT code (2 atoms): 10 s on 8 vCPUs (AMD EPYC)."]}